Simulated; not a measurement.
{"material": "amorphous Si₀.₆Ge₀.₄O₁.₄₅N₀.₃₆ on GaN", "family": "amorphous insulators on GaN and silicon carbide", "design": {"channel": "GaN", "host": "Si", "guest": "Ge", "share": 0.4, "nitrogen": 0.2}, "what": "one periodic stack of amorphous Si₀.₆Ge₀.₄O₁.₄₅N₀.₃₆ and GaN(0001), with two interfaces", "formula": "Ga120Ge18H18N138O72Si27", "method": "Quenched from the melt with the learned potential PET-MAD, and partly relaxed in r²SCAN with the channel's inner planes held. The barriers use this stack's line-up, HSE06 edges for the channel, and dielectric-dependent PBE0 edges for the vibrating glass. The channel is two mirrored halves, whose backs are capped with hydrogen and face each other across a gap.", "check_against_measurements": {"summary": "Barriers for holes were compared with 18 photoemission values from three groups, mostly of simple oxides on GaN. A change of insulator within one group's values was 0.63 eV off, against 1.03 eV for predicting no change, but among the metal oxides alone it was hardly better than predicting no change. Barriers for electrons failed the same check (1.6 eV off, no better than no change), and oxynitrides, the interface's own dipole and the other properties are unchecked.", "properties": {"barrier for holes": {"bar": "missed, with an error in a change of 0.63 eV, where 0.5 was allowed and predicting no change gives 1.03", "least_change_taken_as_resolved": "0.65 eV"}}, "failed": {"barrier for electrons": "an error in a change of 1.63 eV, against a bar of 0.50 and 1.60 for predicting no change"}}, "known_limit": "Against 12 measured cases on GaN and SiC, ten of this method's conduction edges were within about 0.8 eV, as often high as low. MgO's was about 3 eV too low, and that of an oxide of Al and Ti 1.5 eV too high. So a change in the barrier for electrons between insulators was no better than predicting none.", "caveats": ["By our own rule, a cell is partly crystallised if its cations' strongest Bragg peak is over half a perfect crystal's. Glassy ones have 0.15 to 0.4 of it, and some lie between.", "The hybrid's gaps of these glasses can miss those of real films by about 2 eV either way. Silica's is 9.9 eV against a measured 8.9 (Afanas'ev and Stesmans, 2000), and MgO's barriers on GaN are 2.3 eV for holes and 0.1 for electrons, against a measured 1.2 and 2.8 (Supardan and colleagues, 2019)."], "against_photoemission": "This very pair wasn't compared. In the check's SiO₂ on GaN, the barrier for holes is within 0.1 eV of the median of 2 series of measurements (whose values span 1.2 eV). Nitrogen moves the valence edge, and this design may miss by another amount.", "quench_ps": 13.8, "partly_crystallised": false, "strongest_bragg_peak_of_the_cations": 0.244, "barriers_ev": {"electrons": 1.93, "holes": 1.215}, "r2scan_gap_at_one_k_point_ev": 1.255, "largest_force_left_ev_angstrom": 0.034, "structure_from_learned_potential": {"lattice_angstrom": [[9.567, 5.524, 0.0], [-9.567, 5.524, 0.0], [0.0, 0.0, 47.746]], "sites_fractional": [["Ga", 0.0052, 0.5003, 0.5882], ["Ga", 0.1724, 0.8351, 0.5872], ["Ga", 0.0118, 0.005, 0.5887], ["Ga", 0.1853, 0.3417, 0.585], ["Ga", 0.3399, 0.6708, 0.5853], ["Ga", 0.3366, 0.1668, 0.5885], ["Ga", 0.5097, 0.5095, 0.5878], ["Ga", 0.6814, 0.8411, 0.5882], ["Ga", 0.505, 0.0004, 0.586], ["Ga", 0.671, 0.3292, 0.5895], ["Ga", 0.8457, 0.6678, 0.5903], ["Ga", 0.8468, 0.1697, 0.5861], ["N", 0.1688, 0.6661, 0.5735], ["N", 0.3401, 0.0032, 0.5736], ["N", 0.1744, 0.1693, 0.5735], ["N", 0.3493, 0.5105, 0.5723], ["N", 0.513, 0.8386, 0.5738], ["N", 0.5059, 0.3381, 0.5765], ["N", 0.6785, 0.6703, 0.5759], ["N", 0.845, 0.004, 0.5737], ["N", 0.6756, 0.1658, 0.5746], ["N", 0.8354, 0.4968, 0.5754], ["N", 0.0059, 0.8355, 0.5751], ["N", 0.011, 0.3366, 0.5735], ["Ga", 0.1661, 0.6662, 0.5331], ["Ga", 0.3337, 0.0004, 0.5331], ["Ga", 0.1671, 0.1661, 0.5331], ["Ga", 0.3356, 0.5015, 0.5322], ["Ga", 0.5023, 0.8344, 0.533], ["Ga", 0.5006, 0.3339, 0.5342], ["Ga", 0.6685, 0.6671, 0.534], ["Ga", 0.8349, 0.0004, 0.5332], ["Ga", 0.668, 0.1668, 0.5333], ["Ga", 0.8334, 0.4996, 0.5342], ["Ga", 0.0003, 0.8334, 0.5339], ["Ga", 0.0013, 0.3342, 0.533], ["N", 0.0, 0.5, 0.5198], ["N", 0.1667, 0.8333, 0.5198], ["N", 0.0, 0.0, 0.5198], ["N", 0.1667, 0.3333, 0.5198], ["N", 0.3333, 0.6667, 0.5198], ["N", 0.3333, 0.1667, 0.5198], ["N", 0.5, 0.5, 0.5198], ["N", 0.6667, 0.8333, 0.5198], ["N", 0.5, 0.0, 0.5198], ["N", 0.6667, 0.3333, 0.5198], ["N", 0.8333, 0.6667, 0.5198], ["N", 0.8333, 0.1667, 0.5198], ["Ga", 0.0, 0.5, 0.4788], ["Ga", 0.1667, 0.8333, 0.4788], ["Ga", 0.0, 0.0, 0.4788], ["Ga", 0.1667, 0.3333, 0.4788], ["Ga", 0.3333, 0.6667, 0.4788], ["Ga", 0.3333, 0.1667, 0.4788], ["Ga", 0.5, 0.5, 0.4788], ["Ga", 0.6667, 0.8333, 0.4788], ["Ga", 0.5, 0.0, 0.4788], ["Ga", 0.6667, 0.3333, 0.4788], ["Ga", 0.8333, 0.6667, 0.4788], ["Ga", 0.8333, 0.1667, 0.4788], ["N", 0.1667, 0.6667, 0.4654], ["N", 0.3333, 1.0, 0.4654], ["N", 0.1667, 0.1667, 0.4654], ["N", 0.3333, 0.5, 0.4654], ["N", 0.5, 0.8333, 0.4654], ["N", 0.5, 0.3333, 0.4654], ["N", 0.6667, 0.6667, 0.4654], ["N", 0.8333, 1.0, 0.4654], ["N", 0.6667, 0.1667, 0.4654], ["N", 0.8333, 0.5, 0.4654], ["N", 0.0, 0.8333, 0.4654], ["N", 1.0, 0.3333, 0.4654], ["Ga", 0.1667, 0.6667, 0.4245], ["Ga", 0.3333, 1.0, 0.4245], ["Ga", 0.1667, 0.1667, 0.4245], ["Ga", 0.3333, 0.5, 0.4245], ["Ga", 0.5, 0.8333, 0.4245], ["Ga", 0.5, 0.3333, 0.4245], ["Ga", 0.6667, 0.6667, 0.4245], ["Ga", 0.8333, 1.0, 0.4245], ["Ga", 0.6667, 0.1667, 0.4245], ["Ga", 0.8333, 0.5, 0.4245], ["Ga", 0.0, 0.8333, 0.4245], ["Ga", 1.0, 0.3333, 0.4245], ["N", 0.0, 0.5, 0.411], ["N", 0.1667, 0.8333, 0.411], ["N", 0.0, 0.0, 0.411], ["N", 0.1667, 0.3333, 0.411], ["N", 0.3333, 0.6667, 0.411], ["N", 0.3333, 0.1667, 0.411], ["N", 0.5, 0.5, 0.411], ["N", 0.6667, 0.8333, 0.411], ["N", 0.5, 0.0, 0.411], ["N", 0.6667, 0.3333, 0.411], ["N", 0.8333, 0.6667, 0.411], ["N", 0.8333, 0.1667, 0.411], ["Ga", 0.0, 0.5, 0.3701], ["Ga", 0.1667, 0.8333, 0.3701], ["Ga", 0.0, 0.0, 0.3701], ["Ga", 0.1667, 0.3333, 0.3701], ["Ga", 0.3333, 0.6667, 0.3701], ["Ga", 0.3333, 0.1667, 0.3701], ["Ga", 0.5, 0.5, 0.3701], ["Ga", 0.6667, 0.8333, 0.3701], ["Ga", 0.5, 0.0, 0.3701], ["Ga", 0.6667, 0.3333, 0.3701], ["Ga", 0.8333, 0.6667, 0.3701], ["Ga", 0.8333, 0.1667, 0.3701], ["N", 0.1667, 0.6667, 0.3567], ["N", 0.3333, 1.0, 0.3567], ["N", 0.1667, 0.1667, 0.3567], ["N", 0.3333, 0.5, 0.3567], ["N", 0.5, 0.8333, 0.3567], ["N", 0.5, 0.3333, 0.3567], ["N", 0.6667, 0.6667, 0.3567], ["N", 0.8333, 1.0, 0.3567], ["N", 0.6667, 0.1667, 0.3567], ["N", 0.8333, 0.5, 0.3567], ["N", 0.0, 0.8333, 0.3567], ["N", 1.0, 0.3333, 0.3567], ["H", 0.3333, 1.0, 0.3353], ["H", 0.1667, 0.1667, 0.3353], ["H", 0.3333, 0.5, 0.3353], ["H", 0.5, 0.8333, 0.3353], ["H", 0.6667, 0.6667, 0.3353], ["H", 0.6667, 0.1667, 0.3353], ["H", 0.8333, 0.5, 0.3353], ["H", 0.0, 0.8333, 0.3353], ["H", 1.0, 0.3333, 0.3353], ["Ga", 0.9916, 0.4939, 0.0007], ["Ga", 0.1669, 0.8269, 0.9988], ["Ga", 0.9941, 0.9941, 0.006], ["Ga", 0.1555, 0.3242, 0.0039], ["Ga", 0.3247, 0.6618, 0.0005], ["Ga", 0.3199, 0.1529, 0.0003], ["Ga", 0.4898, 0.4929, 0.0036], ["Ga", 0.655, 0.827, 0.9962], ["Ga", 0.4977, 0.0122, 0.9948], ["Ga", 0.6621, 0.3367, 0.9993], ["Ga", 0.8298, 0.6663, 0.9987], ["Ga", 0.8246, 0.1654, 0.9987], ["N", 0.1589, 0.6597, 0.015], ["N", 0.3308, 0.9928, 0.0135], ["N", 0.1599, 0.1587, 0.0155], ["N", 0.3259, 0.4956, 0.0154], ["N", 0.4952, 0.8377, 0.0103], ["N", 0.489, 0.3235, 0.0132], ["N", 0.6603, 0.6641, 0.0125], ["N", 0.825, 0.9944, 0.0114], ["N", 0.6614, 0.1693, 0.0129], ["N", 0.8283, 0.502, 0.0139], ["N", 0.9997, 0.8298, 0.013], ["N", 0.9891, 0.326, 0.0143], ["Ga", 0.1658, 0.6658, 0.0547], ["Ga", 0.334, 0.9982, 0.0538], ["Ga", 0.1676, 0.1664, 0.0559], ["Ga", 0.3327, 0.5006, 0.0554], ["Ga", 0.4994, 0.8352, 0.0525], ["Ga", 0.4991, 0.3312, 0.0543], ["Ga", 0.6668, 0.6675, 0.0538], ["Ga", 0.8305, 0.9995, 0.0541], ["Ga", 0.665, 0.1665, 0.0536], ["Ga", 0.8329, 0.5004, 0.0543], ["Ga", 0.0009, 0.8311, 0.0546], ["Ga", 0.9977, 0.3327, 0.0548], ["N", 0.0, 0.5, 0.0678], ["N", 0.1667, 0.8333, 0.0678], ["N", 0.0, 0.0, 0.0678], ["N", 0.1667, 0.3333, 0.0678], ["N", 0.3333, 0.6667, 0.0678], ["N", 0.3333, 0.1667, 0.0678], ["N", 0.5, 0.5, 0.0678], ["N", 0.6667, 0.8333, 0.0678], ["N", 0.5, 0.0, 0.0678], ["N", 0.6667, 0.3333, 0.0678], ["N", 0.8333, 0.6667, 0.0678], ["N", 0.8333, 0.1667, 0.0678], ["Ga", 0.0, 0.5, 0.1088], ["Ga", 0.1667, 0.8333, 0.1088], ["Ga", 0.0, 0.0, 0.1088], ["Ga", 0.1667, 0.3333, 0.1088], ["Ga", 0.3333, 0.6667, 0.1088], ["Ga", 0.3333, 0.1667, 0.1088], ["Ga", 0.5, 0.5, 0.1088], ["Ga", 0.6667, 0.8333, 0.1088], ["Ga", 0.5, 0.0, 0.1088], ["Ga", 0.6667, 0.3333, 0.1088], ["Ga", 0.8333, 0.6667, 0.1088], ["Ga", 0.8333, 0.1667, 0.1088], ["N", 0.1667, 0.6667, 0.1222], ["N", 0.3333, 1.0, 0.1222], ["N", 0.1667, 0.1667, 0.1222], ["N", 0.3333, 0.5, 0.1222], ["N", 0.5, 0.8333, 0.1222], ["N", 0.5, 0.3333, 0.1222], ["N", 0.6667, 0.6667, 0.1222], ["N", 0.8333, 1.0, 0.1222], ["N", 0.6667, 0.1667, 0.1222], ["N", 0.8333, 0.5, 0.1222], ["N", 0.0, 0.8333, 0.1222], ["N", 1.0, 0.3333, 0.1222], ["Ga", 0.1667, 0.6667, 0.1632], ["Ga", 0.3333, 1.0, 0.1632], ["Ga", 0.1667, 0.1667, 0.1632], ["Ga", 0.3333, 0.5, 0.1632], ["Ga", 0.5, 0.8333, 0.1632], ["Ga", 0.5, 0.3333, 0.1632], ["Ga", 0.6667, 0.6667, 0.1632], ["Ga", 0.8333, 1.0, 0.1632], ["Ga", 0.6667, 0.1667, 0.1632], ["Ga", 0.8333, 0.5, 0.1632], ["Ga", 0.0, 0.8333, 0.1632], ["Ga", 1.0, 0.3333, 0.1632], ["N", 0.0, 0.5, 0.1766], ["N", 0.1667, 0.8333, 0.1766], ["N", 0.0, 0.0, 0.1766], ["N", 0.1667, 0.3333, 0.1766], ["N", 0.3333, 0.6667, 0.1766], ["N", 0.3333, 0.1667, 0.1766], ["N", 0.5, 0.5, 0.1766], ["N", 0.6667, 0.8333, 0.1766], ["N", 0.5, 0.0, 0.1766], ["N", 0.6667, 0.3333, 0.1766], ["N", 0.8333, 0.6667, 0.1766], ["N", 0.8333, 0.1667, 0.1766], ["Ga", 0.0, 0.5, 0.2176], ["Ga", 0.1667, 0.8333, 0.2176], ["Ga", 0.0, 0.0, 0.2176], ["Ga", 0.1667, 0.3333, 0.2176], ["Ga", 0.3333, 0.6667, 0.2176], ["Ga", 0.3333, 0.1667, 0.2176], ["Ga", 0.5, 0.5, 0.2176], ["Ga", 0.6667, 0.8333, 0.2176], ["Ga", 0.5, 0.0, 0.2176], ["Ga", 0.6667, 0.3333, 0.2176], ["Ga", 0.8333, 0.6667, 0.2176], ["Ga", 0.8333, 0.1667, 0.2176], ["N", 0.1667, 0.6667, 0.231], ["N", 0.3333, 1.0, 0.231], ["N", 0.1667, 0.1667, 0.231], ["N", 0.3333, 0.5, 0.231], ["N", 0.5, 0.8333, 0.231], ["N", 0.5, 0.3333, 0.231], ["N", 0.6667, 0.6667, 0.231], ["N", 0.8333, 1.0, 0.231], ["N", 0.6667, 0.1667, 0.231], ["N", 0.8333, 0.5, 0.231], ["N", 0.0, 0.8333, 0.231], ["N", 1.0, 0.3333, 0.231], ["H", 0.3333, 1.0, 0.2523], ["H", 0.1667, 0.1667, 0.2523], ["H", 0.3333, 0.5, 0.2523], ["H", 0.5, 0.8333, 0.2523], ["H", 0.6667, 0.6667, 0.2523], ["H", 0.6667, 0.1667, 0.2523], ["H", 0.8333, 0.5, 0.2523], ["H", 0.0, 0.8333, 0.2523], ["H", 1.0, 0.3333, 0.2523], ["N", 0.1511, 0.63, 0.9139], ["N", 0.2784, 0.6074, 0.9627], ["O", 0.1243, 0.3758, 0.8469], ["N", 0.4146, 0.2503, 0.9236], ["O", 0.7495, 0.3937, 0.7277], ["O", 0.0257, 0.0167, 0.6276], ["O", 0.3799, 0.4733, 0.8281], ["Ge", 0.0463, 0.3465, 0.6362], ["Si", 0.3066, 0.6986, 0.8975], ["N", 0.8676, 0.0375, 0.7536], ["Si", 0.285, 0.4381, 0.8555], ["O", 0.685, 0.2905, 0.8577], ["Ge", 0.7222, 0.714, 0.94], ["O", 0.1744, 0.8055, 0.7748], ["N", 0.5612, 0.7894, 0.6737], ["N", 0.2147, 0.3851, 0.623], ["Ge", 0.2456, 0.7164, 0.7921], ["O", 0.5813, 0.0721, 0.8242], ["O", 0.6048, 0.5478, 0.8024], ["Si", 0.2806, 0.9308, 0.7538], ["Si", 0.4635, 0.4101, 0.8115], ["Ge", 0.8882, 0.6579, 0.6633], ["Si", 0.3269, 0.8256, 0.6364], ["Si", 0.8948, 0.4539, 0.7113], ["O", 0.3581, 0.7124, 0.6224], ["O", 0.5815, 0.7922, 0.754], ["O", 0.4375, 0.0984, 0.8659], ["Si", 0.3906, 0.7069, 0.6829], ["N", 0.1393, 0.6381, 0.824], ["O", 0.2006, 0.064, 0.6796], ["O", 0.5026, 0.5543, 0.6308], ["O", 0.3208, 0.7955, 0.6698], ["N", 0.8494, 0.0118, 0.682], ["O", 0.1955, 0.8316, 0.625], ["Ge", 0.7778, 0.614, 0.7943], ["Si", 0.0047, 0.6082, 0.8956], ["Ge", 0.2798, 0.4536, 0.9528], ["Si", 0.9862, 0.223, 0.8418], ["Ge", 0.9821, 0.6095, 0.843], ["O", 0.647, 0.8859, 0.8578], ["O", 0.2665, 0.0779, 0.9648], ["O", 0.1117, 0.1196, 0.9014], ["O", 0.5515, 0.264, 0.7616], ["Ge", 0.8832, 0.0114, 0.6433], ["N", 0.9385, 0.4753, 0.8711], ["Si", 0.12, 0.924, 0.6987], ["Si", 0.7183, 0.3421, 0.7599], ["O", 0.3152, 0.596, 0.8697], ["Ge", 0.901, 0.1987, 0.7738], ["N", 0.6399, 0.8039, 0.9566], ["N", 0.7641, 0.2838, 0.9146], ["O", 0.187, 0.4675, 0.7177], ["O", 0.8844, 0.5177, 0.6817], ["Si", 0.3021, 0.9709, 0.88], ["Si", 0.1254, 0.4997, 0.746], ["Ge", 0.7448, 0.8712, 0.7709], ["O", 0.6137, 0.9854, 0.717], ["O", 0.8542, 0.7316, 0.9617], ["O", 0.623, 0.5573, 0.9217], ["O", 0.8992, 0.8976, 0.8738], ["Si", 0.1452, 0.632, 0.9505], ["N", 0.6795, 0.4008, 0.9615], ["O", 0.4406, 0.7415, 0.9161], ["O", 0.9186, 0.3206, 0.7064], ["Si", 0.4233, 0.2168, 0.7829], ["O", 0.8691, 0.2063, 0.865], ["Si", 0.5008, 0.854, 0.7358], ["O", 0.6392, 0.2669, 0.6258], ["O", 0.1773, 0.7833, 0.9621], ["O", 0.3059, 0.0677, 0.7711], ["Si", 0.326, 0.1704, 0.6588], ["O", 0.6693, 0.1054, 0.6638], ["Ge", 0.6688, 0.9724, 0.6836], ["O", 0.7896, 0.1567, 0.9612], ["O", 0.9288, 0.2038, 0.81], ["Si", 0.8103, 0.3065, 0.8782], ["Si", 0.5632, 0.1376, 0.6466], ["Ge", 0.2775, 0.2683, 0.9058], ["O", 0.0216, 0.5536, 0.7334], ["O", 0.1554, 0.2954, 0.9664], ["O", 0.9982, 0.9216, 0.7184], ["O", 0.641, 0.0049, 0.9172], ["O", 0.2746, 0.4195, 0.9172], ["O", 0.2485, 0.607, 0.7665], ["Si", 0.5461, 0.181, 0.8408], ["Si", 0.0687, 0.3274, 0.7024], ["O", 0.3266, 0.3381, 0.8721], ["Si", 0.3441, 0.449, 0.6474], ["O", 0.3322, 0.5512, 0.6705], ["O", 0.4211, 0.9157, 0.7546], ["O", 0.7366, 0.6673, 0.6722], ["O", 0.2274, 0.9194, 0.722], ["Ge", 0.9368, 0.0374, 0.7176], ["O", 0.8154, 0.7603, 0.7734], ["N", 0.4841, 0.2599, 0.8178], ["O", 0.3862, 0.7287, 0.7163], ["O", 0.3119, 0.1447, 0.6258], ["O", 0.1759, 0.9853, 0.8658], ["O", 0.8754, 0.6449, 0.6273], ["O", 0.4711, 0.9863, 0.6273], ["O", 0.8923, 0.6658, 0.8223], ["O", 0.6679, 0.6511, 0.8593], ["Ge", 0.8324, 0.4365, 0.9401], ["O", 0.7992, 0.4811, 0.7794], ["O", 0.8871, 0.5854, 0.9181], ["O", 0.0807, 0.2034, 0.717], ["N", 0.5161, 0.0871, 0.9551], ["O", 0.0444, 0.3544, 0.7631], ["O", 0.7047, 0.81, 0.9069], ["O", 0.0469, 0.1185, 0.8468], ["O", 0.4588, 0.1517, 0.6681], ["Ge", 0.298, 0.7217, 0.8445], ["O", 0.359, 0.3302, 0.6644], ["Si", 0.5996, 0.8491, 0.9254], ["Ge", 0.6384, 0.7157, 0.6508], ["Ge", 0.5433, 0.405, 0.9417], ["Si", 0.7283, 0.8006, 0.8705], ["O", 0.0432, 0.7928, 0.6777], ["N", 0.41, 0.7832, 0.8145], ["Ge", 0.5905, 0.9174, 0.8254], ["Si", 0.6764, 0.1373, 0.9376], ["O", 0.0791, 0.3124, 0.6696], ["O", 0.898, 0.173, 0.626], ["O", 0.9933, 0.4619, 0.6262], ["O", 0.3705, 0.331, 0.7833], ["O", 0.302, 0.9812, 0.9139], ["N", 0.322, 0.8256, 0.8747], ["N", 0.7318, 0.8594, 0.6268], ["O", 0.7606, 0.2265, 0.7686], ["Si", 0.3735, 0.0889, 0.9404], ["N", 0.9873, 0.4951, 0.9612], ["Si", 0.056, 0.0258, 0.8722], ["O", 0.4465, 0.4633, 0.9645], ["O", 0.0394, 0.7279, 0.8723], ["O", 0.7203, 0.9294, 0.803]]}, "structure_after_r2scan": {"lattice_angstrom": [[9.567, 5.524, 0.0], [-9.567, 5.524, 0.0], [0.0, 0.0, 47.746]], "sites_fractional": [["Ga", 0.0045, 0.5002, 0.5883], ["Ga", 0.1715, 0.8346, 0.5872], ["Ga", 0.0108, 0.0047, 0.589], ["Ga", 0.1843, 0.3412, 0.5852], ["Ga", 0.3393, 0.6707, 0.5854], ["Ga", 0.336, 0.1665, 0.5886], ["Ga", 0.5089, 0.5094, 0.5878], ["Ga", 0.6808, 0.8412, 0.5884], ["Ga", 0.5042, 0.0003, 0.5861], ["Ga", 0.6703, 0.3292, 0.5896], ["Ga", 0.8447, 0.6674, 0.5902], ["Ga", 0.8457, 0.1691, 0.5862], ["N", 0.1683, 0.6658, 0.5735], ["N", 0.3396, 0.0031, 0.5737], ["N", 0.1738, 0.169, 0.5736], ["N", 0.3484, 0.5102, 0.5725], ["N", 0.5122, 0.8386, 0.5738], ["N", 0.5054, 0.338, 0.5765], ["N", 0.6779, 0.6704, 0.5759], ["N", 0.8446, 0.004, 0.5736], ["N", 0.6747, 0.1656, 0.5747], ["N", 0.835, 0.4965, 0.5754], ["N", 0.0054, 0.8355, 0.5751], ["N", 0.0102, 0.3363, 0.5736], ["Ga", 0.166, 0.6661, 0.5331], ["Ga", 0.3337, 0.0005, 0.5331], ["Ga", 0.167, 0.1661, 0.5332], ["Ga", 0.3355, 0.5015, 0.5323], ["Ga", 0.5023, 0.8345, 0.5331], ["Ga", 0.5005, 0.3339, 0.5342], ["Ga", 0.6685, 0.6672, 0.534], ["Ga", 0.835, 0.0004, 0.5332], ["Ga", 0.6678, 0.1667, 0.5334], ["Ga", 0.8334, 0.4996, 0.5342], ["Ga", 0.0003, 0.8336, 0.534], ["Ga", 0.0012, 0.3342, 0.5331], ["N", 0.0, 0.5, 0.5198], ["N", 0.1667, 0.8333, 0.5198], ["N", 0.0, 0.0, 0.5198], ["N", 0.1667, 0.3333, 0.5198], ["N", 0.3333, 0.6667, 0.5198], ["N", 0.3333, 0.1667, 0.5198], ["N", 0.5, 0.5, 0.5198], ["N", 0.6667, 0.8333, 0.5198], ["N", 0.5, 0.0, 0.5198], ["N", 0.6667, 0.3333, 0.5198], ["N", 0.8333, 0.6667, 0.5198], ["N", 0.8333, 0.1667, 0.5198], ["Ga", 0.0, 0.5, 0.4788], ["Ga", 0.1667, 0.8333, 0.4788], ["Ga", 0.0, 0.0, 0.4788], ["Ga", 0.1667, 0.3333, 0.4788], ["Ga", 0.3333, 0.6667, 0.4788], ["Ga", 0.3333, 0.1667, 0.4788], ["Ga", 0.5, 0.5, 0.4788], ["Ga", 0.6667, 0.8333, 0.4788], ["Ga", 0.5, 0.0, 0.4788], ["Ga", 0.6667, 0.3333, 0.4788], ["Ga", 0.8333, 0.6667, 0.4788], ["Ga", 0.8333, 0.1667, 0.4788], ["N", 0.1667, 0.6667, 0.4654], ["N", 0.3333, 1.0, 0.4654], ["N", 0.1667, 0.1667, 0.4654], ["N", 0.3333, 0.5, 0.4654], ["N", 0.5, 0.8333, 0.4654], ["N", 0.5, 0.3333, 0.4654], ["N", 0.6667, 0.6667, 0.4654], ["N", 0.8333, 1.0, 0.4654], ["N", 0.6667, 0.1667, 0.4654], ["N", 0.8333, 0.5, 0.4654], ["N", 0.0, 0.8333, 0.4654], ["N", 1.0, 0.3333, 0.4654], ["Ga", 0.1667, 0.6667, 0.4245], ["Ga", 0.3333, 1.0, 0.4245], ["Ga", 0.1667, 0.1667, 0.4245], ["Ga", 0.3333, 0.5, 0.4245], ["Ga", 0.5, 0.8333, 0.4245], ["Ga", 0.5, 0.3333, 0.4245], ["Ga", 0.6667, 0.6667, 0.4245], ["Ga", 0.8333, 1.0, 0.4245], ["Ga", 0.6667, 0.1667, 0.4245], ["Ga", 0.8333, 0.5, 0.4245], ["Ga", 0.0, 0.8333, 0.4245], ["Ga", 1.0, 0.3333, 0.4245], ["N", 0.0, 0.5, 0.411], ["N", 0.1667, 0.8333, 0.411], ["N", 0.0, 0.0, 0.411], ["N", 0.1667, 0.3333, 0.411], ["N", 0.3333, 0.6667, 0.411], ["N", 0.3333, 0.1667, 0.411], ["N", 0.5, 0.5, 0.411], ["N", 0.6667, 0.8333, 0.411], ["N", 0.5, 0.0, 0.411], ["N", 0.6667, 0.3333, 0.411], ["N", 0.8333, 0.6667, 0.411], ["N", 0.8333, 0.1667, 0.411], ["Ga", 0.0, 0.5, 0.3701], ["Ga", 0.1667, 0.8333, 0.3701], ["Ga", 0.0, 0.0, 0.3701], ["Ga", 0.1667, 0.3333, 0.3701], ["Ga", 0.3333, 0.6667, 0.3701], ["Ga", 0.3333, 0.1667, 0.3701], ["Ga", 0.5, 0.5, 0.3701], ["Ga", 0.6667, 0.8333, 0.3701], ["Ga", 0.5, 0.0, 0.3701], ["Ga", 0.6667, 0.3333, 0.3701], ["Ga", 0.8333, 0.6667, 0.3701], ["Ga", 0.8333, 0.1667, 0.3701], ["N", 0.1667, 0.6667, 0.3567], ["N", 0.3333, 1.0, 0.3567], ["N", 0.1667, 0.1667, 0.3567], ["N", 0.3333, 0.5, 0.3567], ["N", 0.5, 0.8333, 0.3567], ["N", 0.5, 0.3333, 0.3567], ["N", 0.6667, 0.6667, 0.3567], ["N", 0.8333, 1.0, 0.3567], ["N", 0.6667, 0.1667, 0.3567], ["N", 0.8333, 0.5, 0.3567], ["N", 0.0, 0.8333, 0.3567], ["N", 1.0, 0.3333, 0.3567], ["H", 0.3333, 1.0, 0.3353], ["H", 0.1667, 0.1667, 0.3353], ["H", 0.3333, 0.5, 0.3353], ["H", 0.5, 0.8333, 0.3353], ["H", 0.6667, 0.6667, 0.3353], ["H", 0.6667, 0.1667, 0.3353], ["H", 0.8333, 0.5, 0.3353], ["H", 0.0, 0.8333, 0.3353], ["H", 1.0, 0.3333, 0.3353], ["Ga", 0.9907, 0.4958, 0.0005], ["Ga", 0.1654, 0.8281, 0.9988], ["Ga", 0.9936, 0.9956, 0.005], ["Ga", 0.1545, 0.3257, 0.0037], ["Ga", 0.3233, 0.6634, 0.0004], ["Ga", 0.3185, 0.1545, 0.0001], ["Ga", 0.4886, 0.4944, 0.0033], ["Ga", 0.6534, 0.8288, 0.996], ["Ga", 0.4961, 0.0152, 0.9946], ["Ga", 0.6611, 0.3389, 0.9991], ["Ga", 0.8278, 0.6679, 0.9983], ["Ga", 0.8229, 0.167, 0.9985], ["N", 0.158, 0.6612, 0.0149], ["N", 0.3292, 0.9945, 0.0134], ["N", 0.1588, 0.1602, 0.0153], ["N", 0.3249, 0.4972, 0.0152], ["N", 0.4938, 0.8394, 0.0103], ["N", 0.488, 0.3252, 0.0131], ["N", 0.6589, 0.6657, 0.0123], ["N", 0.8243, 0.9963, 0.0111], ["N", 0.6601, 0.171, 0.0129], ["N", 0.8274, 0.5038, 0.0138], ["N", 0.9982, 0.8308, 0.0128], ["N", 0.988, 0.3275, 0.0141], ["Ga", 0.1656, 0.6659, 0.0546], ["Ga", 0.3339, 0.9984, 0.0537], ["Ga", 0.1672, 0.1664, 0.0557], ["Ga", 0.3325, 0.5007, 0.0553], ["Ga", 0.4991, 0.8355, 0.0525], ["Ga", 0.4989, 0.3314, 0.0542], ["Ga", 0.6666, 0.6676, 0.0537], ["Ga", 0.8305, 0.9997, 0.0538], ["Ga", 0.6646, 0.1668, 0.0535], ["Ga", 0.8328, 0.5007, 0.0541], ["Ga", 0.0006, 0.8314, 0.0543], ["Ga", 0.9975, 0.3329, 0.0546], ["N", 0.0, 0.5, 0.0678], ["N", 0.1667, 0.8333, 0.0678], ["N", 0.0, 0.0, 0.0678], ["N", 0.1667, 0.3333, 0.0678], ["N", 0.3333, 0.6667, 0.0678], ["N", 0.3333, 0.1667, 0.0678], ["N", 0.5, 0.5, 0.0678], ["N", 0.6667, 0.8333, 0.0678], ["N", 0.5, 0.0, 0.0678], ["N", 0.6667, 0.3333, 0.0678], ["N", 0.8333, 0.6667, 0.0678], ["N", 0.8333, 0.1667, 0.0678], ["Ga", 0.0, 0.5, 0.1088], ["Ga", 0.1667, 0.8333, 0.1088], ["Ga", 0.0, 0.0, 0.1088], ["Ga", 0.1667, 0.3333, 0.1088], ["Ga", 0.3333, 0.6667, 0.1088], ["Ga", 0.3333, 0.1667, 0.1088], ["Ga", 0.5, 0.5, 0.1088], ["Ga", 0.6667, 0.8333, 0.1088], ["Ga", 0.5, 0.0, 0.1088], ["Ga", 0.6667, 0.3333, 0.1088], ["Ga", 0.8333, 0.6667, 0.1088], ["Ga", 0.8333, 0.1667, 0.1088], ["N", 0.1667, 0.6667, 0.1222], ["N", 0.3333, 1.0, 0.1222], ["N", 0.1667, 0.1667, 0.1222], ["N", 0.3333, 0.5, 0.1222], ["N", 0.5, 0.8333, 0.1222], ["N", 0.5, 0.3333, 0.1222], ["N", 0.6667, 0.6667, 0.1222], ["N", 0.8333, 1.0, 0.1222], ["N", 0.6667, 0.1667, 0.1222], ["N", 0.8333, 0.5, 0.1222], ["N", 0.0, 0.8333, 0.1222], ["N", 1.0, 0.3333, 0.1222], ["Ga", 0.1667, 0.6667, 0.1632], ["Ga", 0.3333, 1.0, 0.1632], ["Ga", 0.1667, 0.1667, 0.1632], ["Ga", 0.3333, 0.5, 0.1632], ["Ga", 0.5, 0.8333, 0.1632], ["Ga", 0.5, 0.3333, 0.1632], ["Ga", 0.6667, 0.6667, 0.1632], ["Ga", 0.8333, 1.0, 0.1632], ["Ga", 0.6667, 0.1667, 0.1632], ["Ga", 0.8333, 0.5, 0.1632], ["Ga", 0.0, 0.8333, 0.1632], ["Ga", 1.0, 0.3333, 0.1632], ["N", 0.0, 0.5, 0.1766], ["N", 0.1667, 0.8333, 0.1766], ["N", 0.0, 0.0, 0.1766], ["N", 0.1667, 0.3333, 0.1766], ["N", 0.3333, 0.6667, 0.1766], ["N", 0.3333, 0.1667, 0.1766], ["N", 0.5, 0.5, 0.1766], ["N", 0.6667, 0.8333, 0.1766], ["N", 0.5, 0.0, 0.1766], ["N", 0.6667, 0.3333, 0.1766], ["N", 0.8333, 0.6667, 0.1766], ["N", 0.8333, 0.1667, 0.1766], ["Ga", 0.0, 0.5, 0.2176], ["Ga", 0.1667, 0.8333, 0.2176], ["Ga", 0.0, 0.0, 0.2176], ["Ga", 0.1667, 0.3333, 0.2176], ["Ga", 0.3333, 0.6667, 0.2176], ["Ga", 0.3333, 0.1667, 0.2176], ["Ga", 0.5, 0.5, 0.2176], ["Ga", 0.6667, 0.8333, 0.2176], ["Ga", 0.5, 0.0, 0.2176], ["Ga", 0.6667, 0.3333, 0.2176], ["Ga", 0.8333, 0.6667, 0.2176], ["Ga", 0.8333, 0.1667, 0.2176], ["N", 0.1667, 0.6667, 0.231], ["N", 0.3333, 1.0, 0.231], ["N", 0.1667, 0.1667, 0.231], ["N", 0.3333, 0.5, 0.231], ["N", 0.5, 0.8333, 0.231], ["N", 0.5, 0.3333, 0.231], ["N", 0.6667, 0.6667, 0.231], ["N", 0.8333, 1.0, 0.231], ["N", 0.6667, 0.1667, 0.231], ["N", 0.8333, 0.5, 0.231], ["N", 0.0, 0.8333, 0.231], ["N", 1.0, 0.3333, 0.231], ["H", 0.3333, 1.0, 0.2523], ["H", 0.1667, 0.1667, 0.2523], ["H", 0.3333, 0.5, 0.2523], ["H", 0.5, 0.8333, 0.2523], ["H", 0.6667, 0.6667, 0.2523], ["H", 0.6667, 0.1667, 0.2523], ["H", 0.8333, 0.5, 0.2523], ["H", 0.0, 0.8333, 0.2523], ["H", 1.0, 0.3333, 0.2523], ["N", 0.1474, 0.633, 0.9134], ["N", 0.2763, 0.6104, 0.9625], ["O", 0.1167, 0.3786, 0.8481], ["N", 0.4113, 0.2546, 0.9232], ["O", 0.7416, 0.3933, 0.727], ["O", 0.0233, 0.017, 0.6278], ["O", 0.3665, 0.472, 0.8264], ["Ge", 0.0432, 0.3456, 0.6363], ["Si", 0.3026, 0.7034, 0.8968], ["N", 0.8632, 0.0391, 0.7534], ["Si", 0.2795, 0.4427, 0.8548], ["O", 0.6778, 0.2942, 0.857], ["Ge", 0.7181, 0.7177, 0.9392], ["O", 0.1673, 0.8042, 0.7737], ["N", 0.5582, 0.7888, 0.6741], ["N", 0.2121, 0.3851, 0.6233], ["Ge", 0.2394, 0.7176, 0.7916], ["O", 0.5722, 0.0761, 0.8233], ["O", 0.5952, 0.5502, 0.8019], ["Si", 0.2743, 0.9309, 0.7533], ["Si", 0.4532, 0.411, 0.8102], ["Ge", 0.8847, 0.6586, 0.6631], ["Si", 0.3251, 0.8256, 0.6364], ["Si", 0.8881, 0.4535, 0.7111], ["O", 0.3574, 0.7132, 0.6223], ["O", 0.5754, 0.794, 0.7542], ["O", 0.4308, 0.1036, 0.8654], ["Si", 0.3873, 0.7069, 0.6831], ["N", 0.1337, 0.6426, 0.8237], ["O", 0.1979, 0.0662, 0.6793], ["O", 0.5, 0.5548, 0.631], ["O", 0.3186, 0.796, 0.6696], ["N", 0.8463, 0.0117, 0.6822], ["O", 0.1925, 0.8295, 0.6249], ["Ge", 0.7678, 0.6136, 0.794], ["Si", 0.0004, 0.6111, 0.8952], ["Ge", 0.2786, 0.4571, 0.9523], ["Si", 0.9791, 0.2269, 0.8417], ["Ge", 0.9753, 0.6113, 0.8427], ["O", 0.6434, 0.8953, 0.8573], ["O", 0.264, 0.0823, 0.9646], ["O", 0.1081, 0.1262, 0.9004], ["O", 0.5429, 0.2588, 0.7609], ["Ge", 0.8805, 0.011, 0.6437], ["N", 0.9309, 0.4782, 0.8709], ["Si", 0.117, 0.9257, 0.6983], ["Si", 0.7096, 0.3411, 0.7593], ["O", 0.3115, 0.6015, 0.8689], ["Ge", 0.8954, 0.2002, 0.7736], ["N", 0.6361, 0.8069, 0.9562], ["N", 0.7591, 0.2878, 0.9142], ["O", 0.1805, 0.4698, 0.7171], ["O", 0.8818, 0.5196, 0.6815], ["Si", 0.2961, 0.9754, 0.8795], ["Si", 0.1192, 0.5, 0.7457], ["Ge", 0.739, 0.874, 0.7709], ["O", 0.6087, 0.9864, 0.7169], ["O", 0.8498, 0.7377, 0.9615], ["O", 0.6201, 0.5603, 0.921], ["O", 0.8931, 0.9026, 0.8738], ["Si", 0.1435, 0.6356, 0.95], ["N", 0.6787, 0.4074, 0.9615], ["O", 0.436, 0.7475, 0.9157], ["O", 0.9122, 0.3202, 0.706], ["Si", 0.4146, 0.2166, 0.7819], ["O", 0.8604, 0.2086, 0.8645], ["Si", 0.4954, 0.8558, 0.7358], ["O", 0.6373, 0.2669, 0.6259], ["O", 0.1758, 0.7863, 0.9621], ["O", 0.296, 0.0669, 0.7703], ["Si", 0.3249, 0.1721, 0.6589], ["O", 0.6666, 0.1045, 0.6636], ["Ge", 0.6658, 0.9722, 0.6838], ["O", 0.7863, 0.1649, 0.9612], ["O", 0.9237, 0.2128, 0.8099], ["Si", 0.8026, 0.3097, 0.8775], ["Si", 0.5609, 0.1376, 0.6467], ["Ge", 0.2752, 0.2732, 0.9048], ["O", 0.0134, 0.5521, 0.7334], ["O", 0.1539, 0.2994, 0.9661], ["O", 0.9973, 0.9244, 0.7185], ["O", 0.6391, 0.0094, 0.9173], ["O", 0.2728, 0.4238, 0.9167], ["O", 0.242, 0.6072, 0.7662], ["Si", 0.5383, 0.1857, 0.8401], ["Si", 0.0628, 0.3282, 0.7024], ["O", 0.3256, 0.3457, 0.8713], ["Si", 0.3417, 0.4496, 0.6476], ["O", 0.3282, 0.5513, 0.6705], ["O", 0.4161, 0.9179, 0.7545], ["O", 0.7332, 0.6673, 0.6721], ["O", 0.2246, 0.9192, 0.7211], ["Ge", 0.9347, 0.0395, 0.7179], ["O", 0.8079, 0.7621, 0.7736], ["N", 0.4742, 0.2617, 0.8168], ["O", 0.3817, 0.7303, 0.7163], ["O", 0.3113, 0.147, 0.6258], ["O", 0.1696, 0.9892, 0.8652], ["O", 0.8704, 0.6434, 0.6271], ["O", 0.4682, 0.9866, 0.6273], ["O", 0.8835, 0.6649, 0.8218], ["O", 0.6597, 0.6585, 0.8579], ["Ge", 0.8305, 0.4401, 0.9398], ["O", 0.7867, 0.4794, 0.779], ["O", 0.8848, 0.5895, 0.9181], ["O", 0.0776, 0.2061, 0.7171], ["N", 0.5123, 0.0911, 0.9548], ["O", 0.0402, 0.3538, 0.7625], ["O", 0.6974, 0.8117, 0.9063], ["O", 0.0386, 0.1207, 0.8459], ["O", 0.4569, 0.1522, 0.6682], ["Ge", 0.2922, 0.7273, 0.8439], ["O", 0.3585, 0.332, 0.6646], ["Si", 0.5952, 0.8528, 0.9251], ["Ge", 0.6345, 0.7158, 0.6509], ["Ge", 0.5416, 0.4084, 0.9412], ["Si", 0.7221, 0.807, 0.8696], ["O", 0.0388, 0.7959, 0.677], ["N", 0.4043, 0.7873, 0.8141], ["Ge", 0.5842, 0.923, 0.8247], ["Si", 0.673, 0.1421, 0.9373], ["O", 0.0748, 0.3105, 0.6697], ["O", 0.896, 0.1726, 0.6259], ["O", 0.9919, 0.4624, 0.6263], ["O", 0.3643, 0.3326, 0.7816], ["O", 0.2957, 0.9865, 0.9134], ["N", 0.3171, 0.8307, 0.8743], ["N", 0.7288, 0.8599, 0.627], ["O", 0.7558, 0.2284, 0.7678], ["Si", 0.3695, 0.0932, 0.9399], ["N", 0.9857, 0.4987, 0.961], ["Si", 0.0499, 0.0301, 0.8715], ["O", 0.4451, 0.4663, 0.9643], ["O", 0.0343, 0.7307, 0.8719], ["O", 0.7161, 0.9398, 0.8023]]}, "definitions": "The barrier for holes is the channel's valence edge less the insulator's, and that for electrons is the insulator's conduction edge less the channel's. By our own rule, the glass's valence edge passes over one filled level for every 20 anions, which in oxides usually puts it 0.2 to 0.7 eV under the highest, and with nitrogen can put it further. Its conduction edge passes over up to as many empty levels that are spread over fewer than ten atoms.", "run_times": ["r²SCAN and HSE06 on the channel's crystal (4 atoms): 11 s on 16 vCPUs (Intel Xeon).", "melt, quench and vibrations of the glass with PET-MAD, 6 runs (118 atoms): 2,638 to 5,033 s each on 4 vCPUs (AMD EPYC).", "r²SCAN relaxation of the glass in the DFT code, 6 runs (118 atoms): 192 to 680 s each on 16 vCPUs (AMD EPYC, Intel Xeon).", "levels of the glass in the DFT code, once with HSE06 and twice with dielectric-dependent PBE0, 6 runs (118 atoms): 280 to 522 s each on 16 vCPUs (AMD EPYC, Intel Xeon).", "melt and quench of the insulator on the channel with PET-MAD, 10 runs (303 atoms): 642 to 4,480 s each on 16 vCPUs (AMD EPYC, Intel Xeon).", "r²SCAN relaxation of the stack in the DFT code, 10 runs (393 atoms): 382 to 1,134 s each on 16 vCPUs (AMD EPYC, Intel Xeon)."]}